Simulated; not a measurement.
{"property": "XPS core-level shifts at a defect", "host": "orthorhombic Si₂N₂O", "formula": "Si2N2O", "space_group": "Cmc2_1", "defect": "C on a site of N next to P on a site of Si", "symbol": "C_N–P_Si(0)", "charge": 0, "series": ["Core-level shifts of C in orthorhombic Si₂N₂O", "Core-level shifts of P in orthorhombic Si₂N₂O", "Core-level shifts of the host's atoms around a guest on a site of N next to P on a site of Si in orthorhombic Si₂N₂O"], "method": "Every value is calculated by DFT, and not measured, in the plane-wave PAW program VASP 6.6.1. The cell has 160 sites, on a lattice from r²SCAN in our DFT code, with one mean-value k-point, a cutoff of 410 eV and the PAW files C, N, O, P_GW and Si_GW. The start is the lowest state of this charge in an earlier search of many sites, shapes and spins, in r²SCAN and HSE06. Its relaxation is in the meta-GGA r²SCAN, as a closed shell. That state's bonds, charges and core levels are used to choose at most three atoms, within 5.5 Å of the defect. On that structure, r²SCAN, the screened hybrid HSE06 and the GGA PBEsol give each one's binding energy as the difference of two total energies (ΔSCF), without and with a whole core hole. Its electron leaves the cell, the valence electrons relax, and the atoms and the other core electrons are held. The hole has no spin, and there is no spin–orbit coupling. Such an energy holds a constant of the PAW file, so only its shift is given, from a reference in the same supercell. Our own code aligns each cell with the perfect one by its far atoms' core levels, and takes out the potential of a charged defect's images, as Kumagai and Oba's point charges (Phys. Rev. B 89, 195205) in the crystal's calculated static permittivity. Bader charges are from critic2, with the smooth valence density summed in the whole density's basins, so they can differ from all-electron ones. The warm-ups start from neutral atoms' density, which in a charged cell draws a harmless warning from VASP's mixer (BRMIX).", "definitions": "A positive shift is to a higher binding energy. It's that between two peaks of one sample, with one Fermi level, in the limit of few defects. A defect that moves the Fermi level also moves all the peaks together, which isn't counted. A charged defect's own potential is counted, with no screening by free carriers or by a nearby defect of the other sign. The initial-state part is from the Kohn–Sham core level in the ground state, and the screening part is the rest, which is negative where the electrons screen the hole better than at the reference. The final state is the one that an SCF with a closed shell reached, and there are no satellites, widths or intensities. Few atoms lie beside a dilute defect, so a shift doesn't show that its peak could be seen. A small v is a vacancy.", "lab_check": "This method missed its lab check, whose mark was a mean miss of 25%. On 36 shifts of a host's atom with one or two known bonds changed, r²SCAN's mean miss was 0.63 eV, or 56% of the measured shifts' mean size (59% in HSE06 and 52% in PBEsol). Of the 34 that were measured at 0.3 eV or more, it gave 33 the right sign and 1 almost no shift, but it gave the smaller shift of Si–H in silicon the wrong sign. All are lines of O, C, Si, Ge or As, so no metal's line was checked, and none was measured at a lone defect in a bulk crystal. They are of the same bond at a surface, at an interface or in a film, where its strain, screening and charge differ. Our shift was too large in 13 of the 14 where our defect was charged (mostly O–H), and too small in 15 of the 22 where it was neutral. On 6 shifts between two forms of a guest, mostly in heavily doped or implanted samples, r²SCAN's mean miss was 2.55 eV (89%), with every sign right. Most of that miss is from two shifts in SiO₂ between forms of opposite charge, which it made about 2.5 times too large.", "known_error": "In our tests in r²SCAN, a cell about twice as large moved 35 shifts at 16 charged defects by a mean 0.02 eV (1.5% of their mean size) and at most 0.08, and 12 shifts at 6 neutral ones by a mean 0.04 eV (6%) and at most 0.15, at a deep defect in silicon. A cutoff of 600 eV with harder PAW files for the light elements moved 20 shifts by a mean 0.01 eV (0.7%). Like atoms' core levels in the perfect cells differ by up to 0.04 eV, and mostly by under 0.01, so a shift of under 0.1 eV means little. Searching 61 defects again, with three times the random moves, found a lower state at 7 of their 183 stable charges (4%).", "notes": ["In our tests on a few gas molecules, the frozen core of this PAW file for P made P 2p shifts about 8% larger than all-electron ΔSCF's in PySCF."], "lines": [{"line": "C 1s", "atom": "C1", "which": "the defect's own C", "neighbours_in_r²SCAN": "1 P at 1.65 Å and 2 Si at 1.78 Å", "Bader_charge_in_r²SCAN_e": -2.58, "against": "the line of C_N(-1) in the same crystal", "shift_eV": {"r²SCAN": 1.76, "HSE06": 1.76, "PBEsol": 1.68}, "agreement_between_methods": "The three methods agree on the sign. They span 0.08 eV, or 5% of their mean size.", "parts_in_r²SCAN_eV": {"initial_state": 1.71, "screening": 0.05}, "alignment_and_images_included_in_r²SCAN_eV": 0.54, "reference_sites_in_r²SCAN": [{"neighbours": "3 Si at 1.73 to 1.74 Å", "Bader_charge_e": -2.76}]}, {"line": "P 2p", "atom": "P2", "which": "the defect's own P", "neighbours_in_r²SCAN": "1 O at 1.60 Å, 1 C at 1.65 Å and 2 N at 1.67 to 1.68 Å", "Bader_charge_in_r²SCAN_e": 3.34, "against": "the line of P_Si(+1) in the same crystal", "shift_eV": {"r²SCAN": -1.9, "HSE06": -1.9, "PBEsol": -1.81}, "agreement_between_methods": "The three methods agree on the sign. They span 0.09 eV, or 5% of their mean size.", "parts_in_r²SCAN_eV": {"initial_state": -1.75, "screening": -0.15}, "alignment_and_images_included_in_r²SCAN_eV": -0.54, "reference_sites_in_r²SCAN": [{"neighbours": "1 O at 1.56 Å and 3 N at 1.64 to 1.65 Å", "Bader_charge_e": 3.56}]}, {"line": "N 1s", "atom": "N4", "which": "the N whose bonds the defect changes most, or one of several such, which is on or near a site of its own, 1.7 Å from the nearest part of the defect", "neighbours_in_r²SCAN": "1 P at 1.67 Å and 2 Si at 1.74 to 1.77 Å", "Bader_charge_in_r²SCAN_e": -2.24, "against": "the line of N in the perfect crystal", "shift_eV": {"r²SCAN": 0.62, "HSE06": 0.64, "PBEsol": 0.59}, "agreement_between_methods": "The three methods agree on the sign. They span 0.05 eV, or 8% of their mean size.", "parts_in_r²SCAN_eV": {"initial_state": 0.72, "screening": -0.1}, "alignment_and_images_included_in_r²SCAN_eV": 0.0, "reference_sites_in_r²SCAN": [{"neighbours": "3 Si at 1.72 to 1.73 Å", "Bader_charge_e": -2.31}]}], "structure_in_r²SCAN": {"shape": "One C lies on a 3-fold site of N, with 1 P at 1.65 Å and 2 Si at 1.78 Å. One P lies on a 4-fold site of Si, with 1 O at 1.60 Å, 1 C at 1.65 Å and 2 N at 1.67 to 1.68 Å. Those two atoms are 1.65 Å apart.", "largest_force_eV_per_Å": 0.02, "triplet_above_the_closed_shell_at_this_structure_and_k_point_eV": 5.39, "nearest_and_most_shifted_atoms": {"columns": "atom, x, y and z (Å from the defect's middle), Bader charge (e), and initial-state shift (eV; C 1s, N 1s, O 1s, P 2p and Si 2p) from its own site in the perfect crystal, or for one of the defect's own atoms from its reference", "rows": ["C1 0.140 0.053 -0.811 -2.58 +1.71", "P2 -0.139 -0.053 0.811 +3.34 -1.75", "O3 -1.662 -0.327 1.222 -1.61 +0.74", "N4 0.708 -1.278 1.572 -2.24 +0.72", "N5 0.221 1.393 1.585 -2.24 +0.71", "Si6 1.153 -1.171 -1.605 +3.07 -0.57", "Si7 -0.189 1.611 -1.607 +3.07 -0.59", "O8 2.740 -0.852 -1.371 -1.64 -0.24", "O9 -1.751 2.063 -1.409 -1.64 -0.21", "N10 0.211 1.458 -3.288 -2.31 -0.20", "N11 0.834 -2.721 -0.870 -2.31 -0.15", "N12 0.770 2.848 -0.857 -2.31 -0.17", "N13 0.801 -1.314 -3.295 -2.31 -0.20", "Si14 -0.159 1.579 3.274 +3.13 +0.18", "Si15 1.137 -1.155 3.257 +3.13 +0.24", "Si16 1.153 2.662 0.797 +3.12 +0.18", "Si17 -3.255 -0.046 0.836 +3.12 +0.32"]}, "references": {"C_N(-1)": "One C lies on a 3-fold site of N, with 3 Si at 1.73 to 1.74 Å.", "P_Si(+1)": "One P lies on a 4-fold site of Si, with 1 O at 1.56 Å and 3 N at 1.64 to 1.65 Å."}, "primitive_cell_Å": ["0.0000 0.0000 4.8559", "4.4423 2.7505 0.0000", "-4.4423 2.7505 0.0000"], "supercell_matrix": [[-2, 2, 1], [-2, -2, -1], [0, -2, 1]], "nearest_image_Å": 13.5}, "run_times": ["r²SCAN relaxation in VASP, with core levels and a triplet's single point, 3 runs (160 atoms): 808 to 1,146 s each on 16 vCPUs (AMD EPYC).", "r²SCAN relaxation of the perfect cell in VASP, with core levels (160 atoms): 292 s on 16 vCPUs (AMD EPYC).", "r²SCAN single point in VASP, and its Bader charges in critic2, 4 runs (160 atoms): 320 to 393 s each on 16 vCPUs (AMD EPYC, Intel Xeon).", "r²SCAN single points without a core hole and with each, in VASP, from a semilocal warm-up, 4 runs (160 atoms): 331 to 992 s each on 16 vCPUs (AMD EPYC, Intel Xeon).", "HSE06 single point without a core hole, in VASP, from a semilocal warm-up, 4 runs (160 atoms): 544 to 1,119 s each on 16 vCPUs (AMD EPYC, Intel Xeon).", "HSE06 single point with a core hole, in VASP, from a semilocal warm-up, 6 runs (160 atoms): 562 to 1,442 s each on 16 vCPUs (AMD EPYC, Intel Xeon).", "PBEsol single points without a core hole and with each, in VASP, from a semilocal warm-up, 4 runs (160 atoms): 149 to 501 s each on 16 vCPUs (AMD EPYC).", "PBEsol single point without a core hole, in VASP, from a semilocal warm-up (160 atoms): 70 s on 16 vCPUs (AMD EPYC)."]}